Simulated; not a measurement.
{"formula": "ScZrRhZn", "space_group": "F-43m", "property": "relaxed structure and formation energy", "method": {"name": "r²SCAN", "program": "dft", "known_error": "On alloys and other crystals with few anions or none in our tests, it missed measured formation enthalpies by 0.05 eV per atom and volumes by 1.5% on average. Its competing phases and elements may have used any of our builds. Put on one zero, their energies agreed within 0.13 meV per atom in nine of ten, but about one magnetic run in fifty ended in another state."}, "notes": ["A learned potential took the relaxation's first steps, and DFT finished it. No distortion of lower symmetry was looked for, except any that an order of spins or orbitals brings, so the crystal may be unstable against one.", "The hull is built from a list of measured and predicted phases of these elements, in the same method. Most of those were relaxed by a learned potential and then loosely by DFT, which in a few left the potential's cell as it was.", "In our tests the cohesive energies of 22 transition metals missed by 0.4 eV per atom on average, and a compound carries its elements' errors in proportion.", "The states at the Fermi level are averaged over about 0.1 eV.", "Our list of phases has no other structure of this formula, so none was compared."], "structure": {"cell": {"a": 6.581}, "sites": [["Sc", "4a", 0, 0, 0], ["Zr", "4b", 0.5, 0.5, 0.5], ["Rh", "4c", 0.25, 0.25, 0.25], ["Zn", "4d", 0.75, 0.75, 0.75]], "relaxed_in": "r²SCAN", "before_relaxation": {"source": "a calculated one from the Alexandria database", "space_group": "F-43m", "cell": {"a": 6.616}, "sites": [["Sc", "4a", 0, 0, 0], ["Zr", "4b", 0.5, 0.5, 0.5], ["Rh", "4c", 0.25, 0.25, 0.25], ["Zn", "4d", 0.75, 0.75, 0.75]]}}, "values": {"formation_energy_eV_per_atom": -0.607, "energy_above_hull_meV_per_atom": 91, "cohesive_energy_eV_per_atom": 4.76, "band_gap_eV": 0.0, "states_at_fermi_level_per_eV_per_atom": 0.64, "unenhanced_sommerfeld_coefficient_mJ_per_K2_per_mol_of_atoms": 1.5, "density_g_per_cm3": 7.1, "volume_Å3_per_atom": 17.81, "magnetic_order": "none", "dimensions_of_bonding": 3, "is_polar": false, "nearest_neighbours_Å": {"Sc–Rh": 2.85, "Sc–Zn": 2.85, "Zr–Rh": 2.85}, "neighbours": {"Sc": "4 Rh at 2.85 Å, 4 Zn at 2.85 Å and 6 Zr at 3.29 Å", "Zr": "4 Rh at 2.85 Å, 4 Zn at 2.85 Å and 6 Sc at 3.29 Å", "Rh": "4 Zr at 2.85 Å, 4 Sc at 2.85 Å and 6 Zn at 3.29 Å", "Zn": "4 Sc at 2.85 Å, 4 Zr at 2.85 Å and 6 Rh at 3.29 Å"}, "lowest_mixture_of_other_formulas": [{"formula": "ScRh", "space_group": "Pm-3m", "share_of_atoms": 0.5, "formation_energy_eV_per_atom": -1.075, "structure_is_from": "the Materials Project"}, {"formula": "ZrZn", "space_group": "Pm-3m", "share_of_atoms": 0.5, "formation_energy_eV_per_atom": -0.322, "structure_is_from": "the Materials Project"}], "energy_above_that_mixture_meV_per_atom": 91}, "notes_on_the_results": {"notes": ["The formation energy is relative to hcp Sc (ferromagnetic in r²SCAN, unlike the real metal; the moments lower that metal by about 40 meV per Sc atom), ω-Zr (lower in r²SCAN than its usual form), fcc Rh and hcp Zn.", "No lower state came from starting with parallel or opposed spins."]}, "run_times": {"relaxation_and_ground_state": ["The learned potential PET-MAD, first guess at the structure, which DFT may not use (4 atoms): 10 s on 4 vCPUs (AMD EPYC).", "r²SCAN single point, 8 runs: from 4 s (4 atoms, 432 k-points, light settings) to 22 s (8 atoms, 256 k-points, spin-polarised, light settings) on 4 vCPUs (Intel Xeon), summing to 76 s.", "r²SCAN relaxation, 2 runs (4 atoms): 14 s (14×14×14 k-mesh, 3 steps) and 15 s (8×8×8 k-mesh, 4 steps) on 4 vCPUs (Intel Xeon).", "r²SCAN single point with band energies (4 atoms, 9×9×9 k-mesh, bands at 108 k-points): 7 s on 4 vCPUs (Intel Xeon).", "Together these used 8.1 vCPU-minutes."]}}